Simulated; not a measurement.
{"formula": "BaFe2AsP", "space_group": "I4mm", "property": "magnetocrystalline anisotropy and orbital moments", "method": {"name": "r²SCAN with spin–orbit coupling, in the projected form, by second variation, summed by tetrahedra, without the spins' canting", "program": "dft", "known_error": "On 20 ferromagnetic metals in our tests, given their measured structures and orders, it had the measured easy direction for 16 and the anisotropy constant within a factor of two for 10, but another order can reverse its sign. r²SCAN has no unique form for spins that can tilt. On 60 random magnets with small cells, in the DFT code but with smearing, older PAW data and coarser k-meshes, the spin–orbit part in its multicollinear form, which we trust less, differed from the projected form's by a median of 21%, and had the other sign for 6."}, "notes": ["In the calculated order, spins are opposed in half of the Fe–Fe pairs at 2.81 Å and in all at 3.97 Å. The real crystal's pattern can be another.", "The anisotropy is for 0 K, and includes the dipolar energy. We haven't tested the orbital moments against measurements.", "The remaining notes are on the crystal's structure and ground state.", "r²SCAN puts the magnetic metals Cr, Fe and Co too low in energy beside many of their compounds, so one that has been made can seem unstable, most of all where that element is among its competing phases.", "In square sheets of Fe in tetrahedra, r²SCAN gives moments that are too large, and often a gap. Real crystals with such sheets are mostly metals, with smaller moments or, as in FeSe and LiFeAs, no magnetic order.", "r²SCAN can give a metal moments that are too large, or that the real one lacks, and can choose the wrong order."], "caution": "The crystal's structure or ground state is in some doubt; see the notes after the results.", "structure": {"cell": {"a": 3.97, "c": 12.964}, "sites": [["Ba", "2a", 0, 0, 0], ["Fe", "4b", 0, 0.5, 0.2421], ["As", "2a", 0, 0, 0.3505], ["P", "2a", 0, 0, 0.6482]], "relaxed_in": "r²SCAN", "starting_structure": "a calculated one from the Open Quantum Materials Database"}, "values": {"anisotropy_constant_MJ_per_m3": 0.027, "anisotropy_energy_meV_per_magnetic_atom": 0.0084, "easy_axis": "[1 −1 0]", "hard_axis": "[110]", "direction_is_clear_of_the_k_point_error": true, "orbital_moments_μB": {"spins along [1 −1 0]": {"Fe": 0.061}, "spins along c": {"Fe": 0.061}}}, "ground_state": {"method": "r²SCAN", "program": "dft", "energy_above_hull_meV_per_atom": 5, "magnetic_order": "antiferromagnetic"}, "notes_on_the_results": {"notes": ["Spin–orbit coupling is added to the collinear state by second variation. In r²SCAN the spin moments within atomic spheres are Fe ±2.75 μB.", "The easiest direction is [1 −1 0]. Spins along c cost 0.0084 meV per magnetic atom more, and along [110], the hardest, 0.0686. The barrier between the first two is K = 0.0265 MJ/m³, to within about 0.0018 from the k-points and how they are summed. The order has less symmetry than the crystal, and this is for the domain whose spins are reversed by the shortest step along [1 −1 1] and kept by that along [111].", "In meV per magnetic atom, the energy along c less that along [1 −1 0] is made of −0.033 from spin–orbit coupling in second variation with smearing, +0.001 from removing the smearing and +0.040 from the dipolar fields between the atoms (without a sample's shape). Half the change in each element's spin–orbit energy is Ba +0.013, Fe −0.082, As +0.027, P +0.007. That splits what two elements cause together equally between them, and would add up to the first part if second order were exact.", "Orbital moments are means over a site's atoms, projected on orthogonalised (Löwdin) atomic orbitals, in second variation, and positive where parallel to the atom's spin.", "The dipolar part is summed over the spin density of the run without spin–orbit coupling. It leaves out each atom's field on itself, taking an atom to be all the points that lie nearest to it. With touching spheres as the atoms, it would be +0.037 meV per magnetic atom, in place of +0.040.", "In its projected form, r²SCAN sees the spin density only along the direction that is being tested, so a tilt of the spins away from that direction has no exchange field. Symmetry lets the spins cant when they lie along some of these directions. The projected form leaves out the energy of that canting, which can exceed the whole anisotropy, and reverse its sign.", "The finest k-mesh has 2,048 points. The directions' energies are summed on it by tetrahedra, which have no smearing but converge more slowly with the k-mesh. The density, the spin and orbital moments and the elements' shares have a Gaussian smearing of 0.1 eV. The PAW data and the cutoff, of 561 eV, are the defaults of the DFT code.", "The remaining notes are on the crystal's structure and ground state.", "In its magnetic order, a distortion strains the crystal by up to 2.1%, which is averaged out in the structure that is given."]}, "run_times": {"this_property": ["r²SCAN single point (10 atoms, 256 k-points, spin-polarised): 76 s on 4 vCPUs (Intel Xeon).", "NumPy and SciPy, dipolar sum over the spin density: 12 s on 4 vCPUs (Intel Xeon).", "r²SCAN single point with force-theorem magnetic anisotropy, continued from the converged state, 2 runs (10 atoms, 256 k-points, spin-polarised): 5.9 min and 21 min (2,048-point k-mesh for the non-self-consistent bands) on 4 vCPUs (Intel Xeon).", "Together these used 1.9 vCPU-hours."]}}